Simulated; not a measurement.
{"what": "The passage of one V atom through monolayer 1H-MoS₂ with one Mo vacancy.", "series": ["Metals through monolayer 1H-MoS₂ with one Mo vacancy (the metal changes)", "V through openings in monolayer 1H-MoS₂ (the opening changes)", "V through sheets with one metal vacancy (the sheet changes)"], "method": "Plane-wave PAW DFT in our DFT code, with a smooth cutoff about 450 eV, Gaussian smearing of 0.01 eV, a dipole correction and a search for lower electronic states at each minimum and top. Structures, and every value that names no other method, are from r²SCAN+rVV10 on Γ alone, at its own lattice constant. The values of HSE06+rVV10, rev-vdW-DF2, RPBE are single points at those structures, and not their own minima or saddles. HSE06's rVV10 has our DFT code's own fitted damping. RPBE has no dispersion. Each value under energies includes the change that r²SCAN+rVV10 gave on a Γ-centred 3×3 k-mesh. The periodic cell is neutral, with one guest, and the sheet free-standing, with no substrate, metal film or field. Energies are static, with no zero-point or thermal terms, and with collinear spin and no spin–orbit coupling.", "search": "The learned potential PET-MAD-S 1.6 proposed the structures: it dropped the atom on up to ten spots of each face (or of one, where they're alike) and put it at 16 random places in the sheet, all within 2.4 Å of the defect's middle. The minima and tops given here were then relaxed in r²SCAN+rVV10, with every atom free and the cell fixed, the tops by a climbing elastic band. The atom was also dropped into the widest channel in r²SCAN+rVV10 itself. The path is the lowest over all those hops, which may be joined through copies by symmetry. Hops that looked far lower than the highest weren't climbed. No path was tried on which the atom stays behind in place of one of the sheet's, so a lower route may exist.", "lab_check": "The barriers are unchecked, as we found no measured one for a metal's passage through a known opening. Against related measurements, mostly on supported sheets or bulk crystals, r²SCAN+rVV10 missed two of our marks. Taking a top under the free atom's energy plus 0.3 eV as passable, it gave 4 of 5 reported outcomes (3 of them inferred with DFT's help), but not the only one that was blocked, Au at bilayer silica. For K on graphene it gave a binding 46% (0.46 eV) stronger, and a height just over 7% lower, than those on graphite, against marks of 25% and 7%. It met our marks on 6 bond lengths in graphene's holes (1.2% off on average; 4 are EXAFS fits of N-doped carbon powders) and on adatoms' sites and magnetism (5 of 6 right, but not Co's site).", "known_errors": "The search can miss a lower path or minimum. A second one, with other random starts and twice the effort, moved 5 of 58 random cases' barriers by over 0.1 eV: one down by 0.4 eV (53%), and four up by 8 to 14%. Another learned potential led DFT to a barrier over 0.1 eV lower in 2 of 27 (by 4 to 5%), and to such a deeper minimum in 1 of 28 (by 7% of its binding). Cells about twice as large moved 10 barriers by 0.05 eV on average (1.5% of their mean, but 45% of the smallest), and their binding energies by up to 7%, though the cases that depend most on the k-mesh weren't among them. In 4 cases VASP, on the same structures, differed by up to 0.02 eV in the barrier (at most 8%) and up to 0.13 eV in the binding energy (29% of that one).", "definitions": "A minimum counts if the guest has pulled none of the sheet's atoms from its place and lies within 3.2 Å of the defect's axis, or else only where no other was found. A landing is the lowest such one that an atom dropped from that side relaxed into, which can lie within the sheet, or at which the proposed paths stopped at over 2.1 Å from the middle on that side, if the way from there has the same top. A barrier is the path's top over that landing, so it leaves out the energy to get away again afterwards. The binding energy is the free atom's and the empty sheet's, less that of the deepest minimum that counts, which needn't lie on the path. A height is over the sheet's middle plane, as that lies about the atom. The solid metal is bcc V.", "empty_sheet": {"cell": "Mo26S54", "unstrained_lattice_constant_A": 3.172, "faces_are_alike": true, "widest_straight_channel_radius_to_the_nuclei_A": 1.92, "cell_moment_muB": {"r²SCAN+rVV10": 0.0, "HSE06+rVV10": 0.0, "rev-vdW-DF2": 0.0, "RPBE": 0.0}, "highest_filled_and_lowest_empty_level_from_the_upper_vacuum_eV": {"r²SCAN+rVV10": [-5.96, -5.46], "HSE06+rVV10": [-6.27, -5.38]}, "about": "This is the lowest form that was found from starts near the plain cut. One whose atoms have hopped to other sites could be lower.", "largest_move_as_the_opening_relaxed_A": 0.09}, "free_atom_moment_muB": {"r²SCAN+rVV10": 5.0, "HSE06+rVV10": 5.0, "rev-vdW-DF2": 5.0, "RPBE": 5.0}, "outcome": "A trap lies on the path, out of which the atom has to climb about 5.9 eV in r²SCAN+rVV10, more than the barrier from above. A negative barrier means that those single points put the top's structure under the landing's, so that they show no barrier at that structure. In r²SCAN+rVV10 the opening holds the atom 9.8 eV more tightly than the perfect sheet does, so getting away costs more than passing.", "energies": {"barrier_from_above_eV": {"r²SCAN+rVV10": 0.02, "HSE06+rVV10": -0.13, "rev-vdW-DF2": -0.02, "RPBE": 0.0}, "binding_energy_eV": {"r²SCAN+rVV10": 12.26, "HSE06+rVV10": 12.12, "rev-vdW-DF2": 12.44, "RPBE": 11.5}, "top_over_the_free_atom_eV": {"r²SCAN+rVV10": -6.35, "HSE06+rVV10": -6.34, "rev-vdW-DF2": -6.4, "RPBE": -5.66}, "top_over_the_deepest_minimum_eV": {"r²SCAN+rVV10": 5.91, "HSE06+rVV10": 5.79, "rev-vdW-DF2": 6.04, "RPBE": 5.83}, "deepest_minimum_over_the_solid_metal_eV": {"r²SCAN+rVV10": -7.35}, "top_over_the_solid_metal_eV": {"r²SCAN+rVV10": -1.44}, "deepest_minimum_over_an_adatom_on_the_perfect_sheet_eV": {"r²SCAN+rVV10": -9.82, "HSE06+rVV10": -10.12, "rev-vdW-DF2": -9.78, "RPBE": -9.48}, "top_over_an_adatom_on_the_perfect_sheet_eV": {"r²SCAN+rVV10": -3.91, "HSE06+rVV10": -4.33, "rev-vdW-DF2": -3.75, "RPBE": -3.65}}, "agreement": {"barrier_from_above": "The 4 functionals span 0.15 eV, and differ in sign.", "binding_energy": "The 4 functionals span 0.94 eV (8% of r²SCAN+rVV10's value), and agree on the sign.", "top_over_the_free_atom": "The 4 functionals span 0.74 eV (12% of r²SCAN+rVV10's value), and agree on the sign."}, "landing_from_above": {"height_A": 2.11, "nearest_neighbours_A": {"S": [2.2, 2.2, 2.2]}, "guest_hirshfeld_moment_muB": 2.14, "guest_bader_charge_e": 1.35, "largest_move_of_a_sheet_atom_A": 0.31, "cell_moment_muB": {"r²SCAN+rVV10": 1.0, "HSE06+rVV10": 1.0, "rev-vdW-DF2": 1.0, "RPBE": 1.0}, "highest_filled_and_lowest_empty_level_from_the_upper_vacuum_eV": {"r²SCAN+rVV10": [-5.41, -5.11], "HSE06+rVV10": [-5.69, -4.96]}}, "deepest_minimum": {"height_A": 0.0, "nearest_neighbours_A": {"S": [2.36, 2.36, 2.36, 2.36, 2.36, 2.36], "Mo": [3.18, 3.18, 3.18, 3.18, 3.18, 3.18]}, "guest_hirshfeld_moment_muB": 0.4, "guest_bader_charge_e": 1.48, "largest_move_of_a_sheet_atom_A": 0.13, "cell_moment_muB": {"r²SCAN+rVV10": 1.0, "HSE06+rVV10": 1.0, "rev-vdW-DF2": 1.0, "RPBE": 1.0}, "highest_filled_and_lowest_empty_level_from_the_upper_vacuum_eV": {"r²SCAN+rVV10": [-6.09, -5.9], "HSE06+rVV10": [-6.34, -5.85]}}, "top_of_the_path": {"height_A": 1.89, "nearest_neighbours_A": {"S": [2.2, 2.2, 2.2]}, "guest_hirshfeld_moment_muB": 2.06, "guest_bader_charge_e": 1.36, "largest_move_of_a_sheet_atom_A": 0.36, "cell_moment_muB": {"r²SCAN+rVV10": 1.0, "HSE06+rVV10": 1.0, "rev-vdW-DF2": 1.0, "RPBE": 1.0}, "highest_filled_and_lowest_empty_level_from_the_upper_vacuum_eV": {"r²SCAN+rVV10": [-5.45, -5.12], "HSE06+rVV10": [-5.77, -4.95]}, "energy_of_bending_the_sheet_alone_eV": 0.64}, "path": {"about": "From above to below, in r²SCAN+rVV10, without the finer mesh. Energies count from the landing from above, and the images' include the smearing's entropy.", "steps": [{"minimum_eV": 0.0, "height_A": 2.11, "nearest_neighbours_A": {"S": [2.2, 2.2, 2.2]}}, {"hop": "climbed", "top_eV": 0.01, "images_height_A": [2.11, 1.89, 1.22, 0.49, 0.08, 0.0], "images_eV": [0.0, 0.01, -1.05, -4.22, -5.72, -5.87], "images_cell_moment_muB": [1.0, 1.0, 1.0, 1.0, 1.0, 1.0]}, {"minimum_eV": -5.87, "height_A": 0.0, "nearest_neighbours_A": {"S": [2.36, 2.36, 2.36, 2.36, 2.36, 2.36], "Mo": [3.18, 3.18, 3.18, 3.18, 3.18, 3.18]}}, {"hop": "a copy of another by symmetry", "top_eV": 0.01, "images_height_A": [-0.0, -0.08, -0.49, -1.22, -1.89, -2.11], "images_eV": [-5.87, -5.72, -4.22, -1.05, 0.01, 0.0], "images_cell_moment_muB": [1.0, 1.0, 1.0, 1.0, 1.0, 1.0]}, {"minimum_eV": 0.0, "height_A": -2.11, "nearest_neighbours_A": {"S": [2.2, 2.2, 2.2]}}], "crosses_this_far_from_the_axis_A": 0.0}, "structures": {"about": "Cartesian positions in Å, from r²SCAN+rVV10, of the guest and of 24 of the sheet's atoms about its way.", "cell": [[14.276, 8.242, 0.0], [-14.276, 8.242, 0.0], [0.0, 0.0, 17.0]], "empty": ["Mo 3.17 -0.05 0.00", "S 4.79 -0.93 1.55", "S 4.79 -0.93 -1.55", "S -3.13 1.81 1.54", "S -3.13 1.81 -1.54", "S 1.66 -0.96 1.57", "S 1.66 -0.96 -1.57", "Mo -1.54 2.77 0.00", "S 0.00 1.92 1.57", "S 0.00 1.92 -1.57", "Mo 1.54 2.77 0.00", "S 3.13 1.81 1.55", "S 3.13 1.81 -1.55", "Mo -1.63 -2.72 0.00", "S 0.00 -3.61 1.55", "S 0.00 -3.61 -1.55", "Mo 1.63 -2.72 0.00", "S 3.20 -3.68 1.55", "S 3.20 -3.68 -1.55", "S -3.20 -3.68 1.55", "S -3.20 -3.68 -1.55", "Mo -3.17 -0.05 0.00", "S -1.66 -0.96 1.57", "S -1.66 -0.96 -1.57"], "landing_from_above": ["V 0.01 0.00 2.23", "Mo 3.22 -0.04 0.03", "S 4.85 -0.94 1.55", "S 4.78 -0.92 -1.55", "S -3.19 1.84 1.57", "S -3.13 1.81 -1.53", "S 1.87 -1.08 1.76", "S 1.60 -0.93 -1.37", "Mo -1.59 2.81 0.03", "S 0.00 2.16 1.76", "S 0.00 1.85 -1.37", "Mo 1.58 2.81 0.03", "S 3.19 1.84 1.56", "S 3.12 1.80 -1.53", "Mo -1.63 -2.78 0.03", "S 0.00 -3.69 1.57", "S 0.00 -3.61 -1.53", "Mo 1.64 -2.79 0.03", "S 3.24 -3.73 1.56", "S 3.19 -3.68 -1.55", "S -3.23 -3.73 1.55", "S -3.18 -3.67 -1.55", "Mo -3.22 -0.03 0.03", "S -1.86 -1.07 1.75", "S -1.60 -0.92 -1.39"], "deepest_minimum": ["V 0.00 0.00 0.00", "Mo 3.18 0.00 0.00", "S 4.76 -0.92 1.55", "S 4.76 -0.92 -1.56", "S -3.17 1.83 1.56", "S -3.17 1.83 -1.56", "S 1.56 -0.90 1.52", "S 1.56 -0.90 -1.52", "Mo -1.59 2.76 0.00", "S 0.00 1.80 1.52", "S 0.00 1.80 -1.52", "Mo 1.59 2.76 0.00", "S 3.17 1.83 1.56", "S 3.17 1.83 -1.56", "Mo -1.59 -2.75 0.00", "S 0.00 -3.66 1.55", "S 0.00 -3.66 -1.56", "Mo 1.59 -2.75 0.00", "S 3.18 -3.67 1.55", "S 3.18 -3.67 -1.56", "S -3.18 -3.67 1.55", "S -3.18 -3.67 -1.55", "Mo -3.18 0.00 0.00", "S -1.56 -0.90 1.52", "S -1.56 -0.90 -1.51"], "top_of_the_path": ["V 0.01 -0.01 2.02", "Mo 3.24 -0.04 0.04", "S 4.87 -0.94 1.56", "S 4.78 -0.92 -1.55", "S -3.21 1.85 1.58", "S -3.13 1.81 -1.52", "S 1.91 -1.10 1.78", "S 1.61 -0.93 -1.36", "Mo -1.60 2.81 0.04", "S -0.01 2.18 1.77", "S -0.01 1.85 -1.37", "Mo 1.58 2.81 0.03", "S 3.19 1.84 1.57", "S 3.12 1.80 -1.52", "Mo -1.64 -2.77 0.03", "S 0.00 -3.68 1.57", "S 0.00 -3.60 -1.52", "Mo 1.65 -2.79 0.04", "S 3.25 -3.75 1.56", "S 3.19 -3.68 -1.55", "S -3.24 -3.73 1.55", "S -3.18 -3.67 -1.55", "Mo -3.23 -0.02 0.04", "S -1.89 -1.08 1.77", "S -1.60 -0.92 -1.38"]}, "run_times": ["relaxation with r²SCAN+rVV10 in our DFT code (3 atoms): 6 s on 8 vCPUs (AMD EPYC).", "starting structures, relaxed by the learned potential PET-MAD-S 1.6 (80 atoms): 63 s on 4 vCPUs (AMD EPYC).", "r²SCAN+rVV10 relaxations in our DFT code, with searches for lower electronic states, 25 runs (80 to 81 atoms): 99 to 1,035 s each on 16 vCPUs (AMD EPYC).", "a search for resting places and paths, by the learned potential PET-MAD-S 1.6 (81 atoms): 182 s on 8 vCPUs (AMD EPYC).", "r²SCAN+rVV10 climbing elastic band in our DFT code, with a search for lower electronic states at its top (81 atoms): 1,714 s on 16 vCPUs (AMD EPYC).", "single points in our DFT code, with searches for lower electronic states, by r²SCAN+rVV10, rev-vdW-DF2, RPBE, 5 runs (1 to 81 atoms): 73 to 677 s each on 16 vCPUs (AMD EPYC).", "HSE06+rVV10 single point in our DFT code, started from r²SCAN+rVV10's, with searches for lower electronic states, 5 runs (1 to 81 atoms): 24 to 66 s each on one H200.", "single points in our DFT code, with searches for lower electronic states, by r²SCAN+rVV10 (80 atoms): 154 s on 16 vCPUs (AMD EPYC).", "r²SCAN+rVV10 relaxation of the solid metal in our DFT code (1 atoms): 11 s on 8 vCPUs (AMD EPYC)."]}